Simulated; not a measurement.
{"formula": "Bi2SeS2", "space_group": "Immm", "property": "lattice thermal conductivity", "of": {"temperature_K": 600}, "method": {"name": "the phonons' Boltzmann equation by relaxation times, with three-phonon and isotope scattering, and wave-like tunnelling between branches, on forces from r²SCAN+rVV10", "program": "The DFT code and phono3py 4.13, with our own scripts for the force constants", "known_error": "In our tests near 300 K, some in PBEsol, crystals that were too anharmonic for this method or had imaginary modes came out at 0.3 to 4 times the measured value."}, "notes": ["Se and S are ordered here on sites with like surroundings, over which a real sample may mix them at random. The conductivity is the ordered model's. Scattering by disorder is left out, so the disordered alloy's may be several times lower, above all where it mixes unlike masses.", "Wavevectors q are in the reciprocal axes of the conventional cell.", "The vibrations are calculated without spin–orbit coupling, which can shift them with such heavy atoms.", "The remaining notes are on the crystal's structure and ground state.", "The ground state's two gaps alone don't show whether spin–orbit coupling has inverted the bands.", "Without spin–orbit coupling, the gap in r²SCAN+rVV10 of a compound of Pb, Bi or Po can be far wider than the real one, as it is in PbTe and Bi₂Te₃.", "With spin–orbit coupling a gap in r²SCAN+rVV10 is usually too narrow, unless the bands are inverted, so it needn't be nearer the real one than the gap without."], "caution": "Some of these results are doubtful; see the notes after them.", "values": {"conductivity_W_per_m_K": null}, "structure": {"cell": {"a": 4.083, "b": 5.559, "c": 12.976}, "sites": [["Bi", "4i", 0, 0, 0.1607], ["Se", "2b", 0, 0.5, 0.5], ["S", "4j", 0.5, 0, 0.3082]], "relaxed_in": "r²SCAN+rVV10", "starting_structure": "a calculated one from the Alexandria database"}, "ground_state": {"method": "r²SCAN+rVV10", "program": "dft", "energy_above_hull_meV_per_atom": 81, "magnetic_order": "none"}, "notes_on_the_results": {"notes": ["The conductivity isn't settled, since the fitted force constants give imaginary phonons, among them one of 6i cm⁻¹ at q = (0, 0, 2/5) (in the Brillouin zone of Immm), moving the atoms mostly along b, with 61% of its kinetic energy on Bi and 37% on Se, which may be the fit's error or a real instability.", "With the imaginary modes simply left out, phono3py gives 0.69 W/(m K) at 600 K, as a mean over directions, with principal values from 0.45 to 0.89. That is by relaxation times and tunnelling, and without four-phonon scattering. It may be far off, and counts as no value. In our test in DFT, five real crystals with modes of up to 110i cm⁻¹ came out at 0.3 to 1.9 times their measured conductivities.", "Its harmonic spectrum, by frozen waves, leaves it unsettled whether any mode is imaginary. The lowest came out at 8i cm⁻¹ at Γ.", "The remaining notes are on the crystal's structure and ground state.", "Another structure of this formula, one built by analogy with a form of Bi₂Te₂Se, in space group R-3m, lies 39 meV per atom below the crystal."]}, "run_times": {"this_property": ["Drawing of randomly displaced supercells: 1 s on 4 vCPUs (Intel Xeon).", "r²SCAN+rVV10 single point, 96 runs: from 7 s (20 atoms, 18 k-points) to 24 s (30 atoms, 3×3×3 k-mesh) on 16 vCPUs (AMD EPYC), summing to 17 min.", "r²SCAN+rVV10 single point, 46 runs: from 16 s (20 atoms, 12 k-points) to 28 s (25 atoms, 9 k-points) on 4 vCPUs (AMD EPYC), summing to 16 min.", "r²SCAN DFPT permittivity and Born charges with their ground state (5 atoms, 160 k-points, 1,960-point k-mesh for the density and further k-points of its own for the field's response): 86 s on 16 vCPUs (AMD EPYC).", "phono3py, harmonic phonons, after a fit of force constants to given forces (5 atoms, 2,470 q-points): 15 s on 16 vCPUs (Intel Xeon).", "phono3py, phonon Boltzmann transport by relaxation times with three-phonon scattering, after a fit of force constants to given forces (5 atoms, 2,470 q-points): 2.8 min on 16 vCPUs (AMD EPYC).", "Together these used 6.8 vCPU-hours."]}}